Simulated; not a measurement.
{"formula": "Cr5Te8", "space_group": "C2/m", "property": "Bader charges", "method": {"name": "r²SCAN+rVV10, with Bader's analysis of the density", "program": "our DFT code", "known_error": "In our tests on over 100 crystals, our DFT code's and VASP's mean charges of an element differed by 0.01 e in the median, and by about 0.3 e at most, in perchlorates, where our DFT code's match a calculation with all the electrons."}, "notes": ["Sites are numbered by element in the order of the structure's list, and are given only where an element's atoms differ by 0.05 e or more.", "A Bader charge is not an oxidation state: in a salt it's usually smaller, and in an alloy it also counts how the atoms share the space.", "Our own script averages the atoms' charges, and gives any maximum of the density on a bond between two like atoms of a non-metal or metalloid to those atoms.", "Electrons between the atoms, as in an electride, count as an atom's unless the density has a maximum there.", "The values leave out spin–orbit coupling.", "The remaining notes are on the crystal's structure and ground state.", "r²SCAN+rVV10 can give a metal moments that are too large, or that the real one lacks, and can choose the wrong order.", "r²SCAN's large moments on Cr made several metals' volumes over 5% too large in our tests."], "values": {"mean_charges_e": {"Cr": 0.97, "Te": -0.61}, "charges_of_unlike_sites_e": {"Te1": -0.64, "Te2": -0.54, "Te3": -0.62}, "mean_basin_volumes_Å3": {"Cr": 12.2, "Te": 33.4}}, "structure": {"cell": {"a": 12.231, "b": 7.882, "c": 9.097, "beta": 131.52}, "sites": [["Cr", "2a", 0, 0, 0], ["Cr", "4h", 0, 0.2655, 0.5], ["Cr", "4i", 0.265, 0, 0.0096], ["Te", "4i", 0.0304, 0, 0.3284], ["Te", "4i", 0.4524, 0, 0.6659], ["Te", "8j", 0.2109, 0.2464, 0.1698]], "relaxed_in": "r²SCAN+rVV10", "starting_structure": "a calculated one from the Materials Project"}, "ground_state": {"method": "r²SCAN+rVV10", "program": "our DFT code", "energy_above_hull_meV_per_atom": 0, "magnetic_order": "ferromagnetic"}, "run_times": {"this_property": ["Our DFT code, r²SCAN+rVV10 single point with Bader charges (13 atoms, 256 k-points, spin-polarised): 51 s on 16 vCPUs (AMD EPYC)."]}}